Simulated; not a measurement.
{"formula": "Rb2Y2PuS6", "space_group": "C2/m", "property": "refractive index and optical absorption", "method": {"name": "r²SCAN+rVV10 by independent particles, moved to HSE06's gap, without excitons, local fields, phonons or spin–orbit coupling", "program": "dft", "known_error": "We have no test on magnets, and in our tests on 54 other crystals with direct gaps over 1.2 eV, it missed the refractive index measured below the gap by 3% on average."}, "notes": ["Spin–orbit coupling, which is left out, splits a partly filled f shell, and may change the gap and this spectrum markedly.", "The onsets share the error of HSE06's gap. We have no test on such magnets, and in our tests on four magnetic dioxides of actinides HSE06 missed the measured gap by 0.3 eV on average.", "The remaining notes are on the crystal's structure and ground state.", "A partly filled 5f shell has several states in r²SCAN, and a calculation can end in one that is up to 0.1 eV per atom above the lowest, with another gap and another ranking of the magnetic orders.", "r²SCAN puts the filled 5f levels of plutonium too high and the empty ones too low, so the real gap may be much wider than r²SCAN's.", "r²SCAN+rVV10 can choose the wrong magnetic order, or give one to a crystal that really has none."], "caution": "Some of these results are doubtful; see the notes after them.", "structure": {"cell": {"a": 6.92, "b": 12.022, "c": 8.089, "beta": 106.95}, "sites": [["Rb", "4g", 0, 0.1687, 0], ["Y", "4h", 0, 0.3337, 0.5], ["Pu", "2c", 0, 0, 0.5], ["S", "4i", 0.2626, 0, 0.3113], ["S", "8j", 0.2267, 0.165, 0.6885]], "relaxed_in": "r²SCAN+rVV10", "starting_structure": "a calculated one from the Alexandria database"}, "values": {"refractive_index_at_long_wavelengths": 2.13, "electronic_permittivity": 4.53, "refractive_index_at_589_nm": 2.25, "refractive_index_at_589_nm_by_polarisation": {"nearly perpendicular to the ab plane": 2.07, "at 32° from a": 2.31, "at 33° from b": 2.37}, "birefringence_at_long_wavelengths": 0.197, "birefringence_at_589_nm": 0.292, "abbe_number": null, "onset_of_direct_absorption_at_1_per_μm_eV": 2.28, "onset_above_band_gap_eV": 0.11, "onset_of_direct_absorption_at_10_per_μm_eV": 3.19, "direct_absorption_at_589_nm_per_μm": 0, "efficiency_of_an_ideal_solar_cell_0.5_μm_thick_by_direct_absorption_percent": 11.5}, "ground_state": {"method": "r²SCAN+rVV10", "program": "dft", "energy_above_hull_meV_per_atom": 22, "magnetic_order": "antiferromagnetic"}, "notes_on_the_results": {"notes": ["Every transition is moved up by 1.29 eV, which makes the least direct gap 2.24 eV, as in HSE06. The band gap in HSE06 is 2.18 eV, and without phonons nothing is absorbed between the two.", "The transition across r²SCAN+rVV10's least direct gap is forbidden or nearly so: its Kane energy 2|p|²/m is under 0.01 eV. The first transition at that point whose mean Kane energy is 1 eV or more lies 2.73 eV higher.", "Some polarisation reaches 1 per μm at 2.25 eV, and at 3.00 eV all of them do, a spread of 0.75 eV. The first polarisation lies at 42° from b and the last at 36° from c, 85° apart. In between, the strongest absorption falls back to 0.36 per μm, at 2.48 eV.", "Up to 9 eV, the mean ε₂, smoothed by 0.1 eV, has peaks of 1.4 at 3.3 eV, 4.8 at 5.3 eV and 6.4 at 8.4 eV.", "The mean index rises by 0.1349 from 656 to 486 nm, for an Abbe number of 9.3, which doesn't count, since the crystal absorbs at or near those wavelengths.", "Sunlight (AM1.5G) offers 11.0 mA/cm² above the band gap of 2.18 eV, of which a film 500 nm thick on a mirror, with no reflection at its front, absorbs 6.7 by direct transitions. With only the radiative loss of a perfect absorber with that gap, a film's efficiency would be 11.5%. That is as uncertain as the absorption near the edge.", "The shift exceeds the gap that it corrects, so the strength of the absorption near the edge is uncertain. Where that absorption is strong, the index is uncertain too, even at long wavelengths. In a magnet one shift for all transitions is crude, and those within an ion's own shell, which colour many such crystals, are missing. Its magnetic order, with its orbitals, has less symmetry than the given structure, and so adds to any difference between polarisations. Domains, or warmth, would average that part out. With Pu, spin–orbit coupling could lower the edge by anything from almost nothing to about 1.2 eV, and no value from this spectrum is corrected for that. If p, d or f levels of Pu form a band edge, spin–orbit coupling mixes them, which can brighten a weak or forbidden transition, though not one that parity forbids, and can shrink the spread between polarisations. r²SCAN+rVV10 misplaces the f levels of Pu, so the transitions from or to them are unreliable.", "The remaining notes are on the crystal's structure and ground state.", "The ground state's moments on plutonium are the spins alone, without the orbital moments that spin–orbit coupling brings. The real moments on plutonium, and their order, may be quite different, or they may vanish.", "In its magnetic order, a distortion strains the crystal by up to 0.4% and shifts atoms by up to 0.01 Å, which is averaged out in the structure that is given."]}, "run_times": {"this_property": ["HSE06 single point with band energies, 2 runs (22 atoms, 18 k-points, bands at 6 k-points, spin-polarised): 15 to 25 min each on 32 vCPUs.", "PBEsol+U single point, 2 runs (22 atoms, 6 k-points, spin-polarised): 17 to 56 s each on 4 vCPUs (Intel Xeon).", "PBEsol+U search for the lowest filling of the orbitals (22 atoms, 6 k-points, spin-polarised, light settings): 2.4 min on 4 vCPUs (Intel Xeon).", "r²SCAN+rVV10 single point with independent-particle optics, 2 runs (22 atoms, 72 k-points, spin-polarised): 9.8 min (1 k-point for the optics, 79 empty bands) and 74 min (157 empty bands, k·p interpolation between the k-points) on 16 vCPUs (Intel Xeon).", "Together these used 44 vCPU-hours."]}}